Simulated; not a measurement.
{"formula": "Mn3O4", "space_group": "I4_1/amd", "property": "infrared spectrum", "method": {"name": "r²SCAN+U (U = 1.7 eV on Mn), from the harmonic vibrations at Γ and the Born charges, with those charges from Berry phases, and with the electronic permittivity in HSE06", "program": "dft", "known_error": "In our tests of r²SCAN on 200 measured infrared and Raman lines of 41 crystals, half of the frequencies were within 1.6% and nine in ten within 7%, soft ones worst, but no intensity was compared with a measurement; none of those tests was on a magnet."}, "notes": ["In our tests HSE06's electronic permittivity was 5% below the measured one in MnO, and 7 to 25% below PBEsol+U's in four oxides.", "By symmetry, the optical modes are 2A1g + 3B1g + B2g + 4Eg, seen in Raman spectra alone; 4A2u + 6Eu, seen in infrared spectra alone; and 2A1u + A2g + 2B1u + 4B2u, seen in neither.", "The magnetic order has less symmetry than the atoms, and the modes are averaged over its domains, so any splitting that it causes is left out.", "The lines are at their harmonic, transverse frequencies. Stability away from Γ wasn't calculated. Intensities are areas, averaged over directions and for a mole of the formula as it's written. A relative one has the largest as 100, and is null where symmetry forbids the line. Brackets give the direction of the field that is absorbed. Only the main shares of the kinetic energy are given. A line with no motion named may still stretch bonds.", "The remaining notes are on the crystal's structure and ground state.", "In our tests on oxides, the gap in r²SCAN with a U missed measured ones by 0.5 eV on average, and was about as often too wide as too narrow.", "r²SCAN+U can choose the wrong magnetic order, or give one to a crystal that really has none."], "caution": "The crystal's structure or ground state is in some doubt; see the notes after the results.", "values": {"infrared_active_lines": 10, "strongest_line_cm-1": 485, "its_intensity_km_per_mol": 2524, "total_intensity_km_per_mol": 4615, "highest_polar_longitudinal_frequency_cm-1": 705, "lines": [{"frequency_cm-1": 124, "symmetry": "Eu (⊥ c)", "relative_intensity": 0, "raman_active": false, "kinetic_energy": "Mn 81%, O 19%"}, {"frequency_cm-1": 164, "symmetry": "Eu (⊥ c)", "relative_intensity": 1, "raman_active": false, "kinetic_energy": "Mn 93%"}, {"frequency_cm-1": 170, "symmetry": "Eg", "relative_intensity": null, "raman_active": true, "kinetic_energy": "Mn 85%"}, {"frequency_cm-1": 178, "symmetry": "B1g", "relative_intensity": null, "raman_active": true, "kinetic_energy": "Mn 79%, O 21%"}, {"frequency_cm-1": 188, "symmetry": "A2u (∥ c)", "relative_intensity": 0, "raman_active": false, "kinetic_energy": "Mn 96%"}, {"frequency_cm-1": 198, "symmetry": "B2u", "relative_intensity": null, "raman_active": false, "kinetic_energy": "Mn 95%"}, {"frequency_cm-1": 220, "symmetry": "B1u", "relative_intensity": null, "raman_active": false, "kinetic_energy": "Mn 80%, O 20%"}, {"frequency_cm-1": 240, "symmetry": "Eu (⊥ c)", "relative_intensity": 6, "raman_active": false, "kinetic_energy": "Mn 53%, O 47%"}, {"frequency_cm-1": 275, "symmetry": "A1u", "relative_intensity": null, "raman_active": false, "kinetic_energy": "Mn 89%"}, {"frequency_cm-1": 286, "symmetry": "A2u (∥ c)", "relative_intensity": 31, "raman_active": false, "kinetic_energy": "O 72%, Mn 28%", "motion": "stretches Mn–O"}, {"frequency_cm-1": 289, "symmetry": "Eg", "relative_intensity": null, "raman_active": true, "kinetic_energy": "O 92%"}, {"frequency_cm-1": 316, "symmetry": "A1g", "relative_intensity": null, "raman_active": true, "kinetic_energy": "O 100%"}, {"frequency_cm-1": 361, "symmetry": "A2g", "relative_intensity": null, "raman_active": false, "kinetic_energy": "O 100%"}, {"frequency_cm-1": 366, "symmetry": "B1g", "relative_intensity": null, "raman_active": true, "kinetic_energy": "O 81%, Mn 19%", "motion": "stretches Mn–O"}, {"frequency_cm-1": 371, "symmetry": "Eu (⊥ c)", "relative_intensity": 4, "raman_active": false, "kinetic_energy": "O 60%, Mn 40%"}, {"frequency_cm-1": 379, "symmetry": "B2g", "relative_intensity": null, "raman_active": true, "kinetic_energy": "O 100%"}, {"frequency_cm-1": 380, "symmetry": "B2u", "relative_intensity": null, "raman_active": false, "kinetic_energy": "O 51%, Mn 49%"}, {"frequency_cm-1": 390, "symmetry": "A2u (∥ c)", "relative_intensity": 5, "raman_active": false, "kinetic_energy": "Mn 85%, O 15%"}, {"frequency_cm-1": 460, "symmetry": "B2u", "relative_intensity": null, "raman_active": false, "kinetic_energy": "O 55%, Mn 45%"}, {"frequency_cm-1": 465, "symmetry": "B1u", "relative_intensity": null, "raman_active": false, "kinetic_energy": "O 80%, Mn 20%", "motion": "stretches Mn–O"}, {"frequency_cm-1": 475, "symmetry": "Eg", "relative_intensity": null, "raman_active": true, "kinetic_energy": "O 94%", "motion": "stretches Mn–O"}, {"frequency_cm-1": 485, "symmetry": "Eu (⊥ c)", "relative_intensity": 100, "raman_active": false, "kinetic_energy": "O 67%, Mn 33%", "motion": "stretches Mn–O"}, {"frequency_cm-1": 513, "symmetry": "A1u", "relative_intensity": null, "raman_active": false, "kinetic_energy": "O 89%", "motion": "stretches Mn–O"}, {"frequency_cm-1": 560, "symmetry": "Eg", "relative_intensity": null, "raman_active": true, "kinetic_energy": "O 100%"}, {"frequency_cm-1": 586, "symmetry": "A2u (∥ c)", "relative_intensity": 3, "raman_active": false, "kinetic_energy": "O 81%, Mn 19%", "motion": "stretches Mn–O"}, {"frequency_cm-1": 598, "symmetry": "Eu (⊥ c)", "relative_intensity": 32, "raman_active": false, "kinetic_energy": "O 71%, Mn 29%", "motion": "stretches Mn–O"}, {"frequency_cm-1": 609, "symmetry": "B1g", "relative_intensity": null, "raman_active": true, "kinetic_energy": "O 98%", "motion": "stretches Mn–O"}, {"frequency_cm-1": 629, "symmetry": "B2u", "relative_intensity": null, "raman_active": false, "kinetic_energy": "O 89%", "motion": "stretches Mn–O"}, {"frequency_cm-1": 642, "symmetry": "A1g", "relative_intensity": null, "raman_active": true, "kinetic_energy": "O 100%", "motion": "stretches Mn–O"}]}, "structure": {"origin_choice": 2, "cell": {"a": 5.78, "c": 9.48}, "sites": [["Mn", "4a", 0, 0.75, 0.125], ["Mn", "8d", 0, 0, 0.5], ["O", "16h", 0, 0.0277, 0.258]], "relaxed_in": "r²SCAN+U (U = 1.7 eV on Mn)", "starting_structure": "a measured one from the Crystallography Open Database"}, "measured": ["The measured highest Raman-active phonon that isn't an LO mode is 660 cm⁻¹, at room temperature, by Raman scattering, on a single crystal (Kim et al., arXiv:1107.2329, 2011).", "A measured frequency includes anharmonicity, which a harmonic one leaves out, and a mode that the measurement doesn't see can lie higher."], "ground_state": {"method": "r²SCAN+U", "program": "dft", "energy_above_hull_meV_per_atom": 0, "magnetic_order": "antiferromagnetic"}, "notes_on_the_results": {"notes": ["The Born charges, as means over directions and each element's atoms, are 2.76 for Mn and −2.07 for O.", "The remaining notes are on the crystal's structure and ground state.", "In its magnetic order, a distortion strains the crystal by up to 0.4% and shifts atoms by up to 0.02 Å, which is averaged out in the structure that is given."]}, "run_times": {"this_property": ["r²SCAN+U finite-difference Γ-point phonons with their ground state (14 atoms, 144 k-points, spin-polarised): 39 min on 16 vCPUs (Intel Xeon).", "r²SCAN+U single point with Berry-phase polarisation, 22 runs (14 atoms, 7×7×7 k-mesh, spin-polarised): 84 s to 4.1 min each on 16 vCPUs, summing to 58 min.", "HSE06 single point (14 atoms, 4×4×4 k-mesh, spin-polarised): 1.9 min on 16 vCPUs (AMD EPYC).", "HSE06 DFPT permittivity and Born charges with their ground state (14 atoms, 4×4×4 k-mesh, 4×4×4 k-mesh for the field's response in a reduced basis, 2×2×2 k-mesh for the exact exchange in that response, spin-polarised): 30 min on 32 vCPUs (AMD EPYC).", "Together these used 42 vCPU-hours."]}}